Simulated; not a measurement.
{"series": "Zn on C in 3C-SiC", "what_changes": "the dopant's concentration, and with it the shape of its ordered array", "about": "These values are gathered from the members' own records, and the series may have further members that aren't given here. A pair of members is compared in the methods that have both. The methods disagree on it if two put it in opposite orders, each by more than any stated margin, and it's otherwise too close to tell if one is within that margin. Signs are counted likewise. A percentage is null where the mean size is within the margin. Agreement between methods doesn't show that they're right.", "quantities": [{"quantity": "free electrons for each dopant, with holes negative", "methods_and_checks": ["Plane-wave PAW calculations in VASP 6.6.1 (our patched build) of ordered supercells with the undoped lattice, on r²SCAN's structures (with rVV10 in a layered host), with no spin–orbit coupling. Our own script unfolds their bands onto the host's."], "members": [{"member": "1.56% of the C sites (7.6×10²⁰ cm⁻³)", "note": "In r²SCAN, TASK and LAK it has a moment.", "r²SCAN": 0.0, "TASK": 0.0, "LAK": 0.0}, {"member": "3.12% of the C sites (1.5×10²¹ cm⁻³)", "note": "In HSE06, r²SCAN, TASK and LAK it has a moment. In HSE06, r²SCAN, TASK and LAK a band edge isn't well defined.", "HSE06": 0.0, "r²SCAN": 0.0, "TASK": 0.0, "LAK": 0.0}, {"member": "6.25% of the C sites (3.0×10²¹ cm⁻³)", "note": "In HSE06, r²SCAN, TASK and LAK it has a moment. In HSE06, r²SCAN, TASK and LAK a band edge isn't well defined.", "HSE06": 0.0, "r²SCAN": 0.0, "TASK": 0.0, "LAK": 0.0}], "agreement": {"margin": 0.15, "all methods": {"on_each_member's_sign": {"agree": 0, "disagree": 0, "too_close_to_tell": 3}, "on_each_pair's_order": {"agree": 0, "disagree": 0, "too_close_to_tell": 3}}, "TASK against r²SCAN": {"on_each_member's_sign": {"agree": 0, "disagree": 0, "too_close_to_tell": 3}, "on_each_pair's_order": {"agree": 0, "disagree": 0, "too_close_to_tell": 3}, "mean_difference": 0.0, "mean_absolute_difference_as_percent_of_the_mean_size": null, "mean_absolute_difference_in_changes_between_members_as_percent_of_their_mean_size": null}, "LAK against r²SCAN": {"on_each_member's_sign": {"agree": 0, "disagree": 0, "too_close_to_tell": 3}, "on_each_pair's_order": {"agree": 0, "disagree": 0, "too_close_to_tell": 3}, "mean_difference": 0.0, "mean_absolute_difference_as_percent_of_the_mean_size": null, "mean_absolute_difference_in_changes_between_members_as_percent_of_their_mean_size": null}, "HSE06 against r²SCAN": {"on_each_member's_sign": {"agree": 0, "disagree": 0, "too_close_to_tell": 2}, "on_each_pair's_order": {"agree": 0, "disagree": 0, "too_close_to_tell": 1}, "mean_difference": 0.0, "mean_absolute_difference_as_percent_of_the_mean_size": null, "mean_absolute_difference_in_changes_between_members_as_percent_of_their_mean_size": null}}}, {"quantity": "the lattice's mean linear strain over the dopants' density, in Å³", "methods_and_checks": ["r²SCAN in VASP 6.6.1 (our patched build): the stress of an ordered supercell, relaxed at the undoped lattice, over the host's stiffness. Against measured lattices, for 17 dopants in Si, Ge, diamond, GaAs, GaSb and two oxides, the median error in the strain over the dopants' density was 0.25 Å³, or 9%, with every sign right, which passed our check. In those oxides, Nb's in SrTiO₃ was 1% too large, and Sn's in In₂O₃ 37% too small. It has no layered host."], "members": [{"member": "1.56% of the C sites (7.6×10²⁰ cm⁻³)", "note": "In r²SCAN, TASK and LAK it has a moment.", "r²SCAN": 5.04}, {"member": "3.12% of the C sites (1.5×10²¹ cm⁻³)", "note": "In HSE06, r²SCAN, TASK and LAK it has a moment. In HSE06, r²SCAN, TASK and LAK a band edge isn't well defined.", "r²SCAN": 5.02}, {"member": "6.25% of the C sites (3.0×10²¹ cm⁻³)", "note": "In HSE06, r²SCAN, TASK and LAK it has a moment. In HSE06, r²SCAN, TASK and LAK a band edge isn't well defined.", "r²SCAN": 5.03}]}]}